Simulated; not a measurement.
{"film": "amorphous Ga₂O₃", "defect": "one added H", "method": "Plane-wave PAW DFT in VASP 6.6.1, with the potentials In_d, Ga_d_GW, Zn, O and H, at 450 eV, in a periodic amorphous cell of about 72 metal atoms, made self-consistent at the one k-point (¼, ¼, ¼). Each run begins with a rough one in PBEsol, which in a charged cell gives a BRMIX warning, as it starts from neutral atoms. Every run is a single point at a structure that r²SCAN relaxed in our DFT code, in a cell that a learned potential had quenched. A defect's structure is a minimum from a search about one site. It needn't be the lowest there, nor its charge the stable one. The cell has one defect for about 100 O, and a uniform background cancels any charge. Its O are matched to the perfect film's by the least movement, which also names any vacant site, and a distance from the defect is from the nearest of that site and its H. r²SCAN and LAK are meta-GGAs, and HSE06 is a screened hybrid. A shift is a core electron's binding energy, as XPS sees it, less its element's mean in the perfect cell. An initial-state shift has no hole, and is that of the depth of r²SCAN's 1s level, for the metals too. A shift with the hole comes from the cost in total energy of taking an electron from one atom's O 1s, In 3d, Ga 2p or Zn 2p shell and out of the cell, while the valence electrons relax, without spin, and the atoms and the other core electrons are held. That cost less the 1s level's depth is set against its mean over eight O, or two atoms of that metal, drawn at random from the perfect cell, and the difference is added to the initial-state shift. A defect's cell is aligned with the perfect one on the levels of the half of the atoms that lie furthest from the defect. The atoms described are any hydroxyl's O, the nearest metal to any H on metal and, where electrons are trapped, the nearby metal or pair of metals whose spheres gain most s electrons in r²SCAN. Beside an H, those must also match the metals that hold the electrons in our DFT code. If that leaves no O or no metal, the most changed one is added, which is that within 4 Å whose 1s level the defect moves most, up or down. In, Ga and Zn count as bonded to O within 2.65, 2.35 and 2.5 Å, and to H within 2.45, 2.2 and 2.25, and H to O within 1.3.", "film's_making": "The film is modelled by 8 cubic, periodic and stoichiometric cells of 180 atoms, with no surface and no hydrogen of their own. A learned potential cooled each from a melt, at 10 K/ps from 1,900 to 700 K, at no pressure. r²SCAN relaxed the cells to zero pressure, though a cube keeps a shear stress of about 1 GPa, and aged them: it put a vacancy (neutral, and +2) or a proton at each O, or a hydride beside each metal atom, relaxed, undid that and relaxed again, and kept any form that was over 0.04 eV lower with no O–O or metal–metal bond. A wider search can still find lower ones. A sputtered or ALD film isn't made so, and its structure may differ.", "known_errors": "An initial-state shift can have the wrong sign beside a defect: in our first 450 or so defects, r²SCAN's hole added 0.4 to 1.0 eV at a hydroxyl, and took 0.3 to 1.0 eV from a metal with trapped electrons, 0.2 ± 0.1 from a hydride's metal and 0.1 ± 0.2 from an O beside a vacancy. Beside a charged defect that was alone, with no free carriers, the shifts would be roughly 0.2 eV higher for each positive charge and lower for each negative one, which can be 100% of them, and that isn't added. The few drawn atoms leave the zero of the shifts with a hole unsure by about 0.04 eV, or 8% of a shift of 0.5 eV. In five defects' cells, a cutoff of 600 eV or four k-points moved r²SCAN's shifts by at most 0.01 eV, or 2% of their mean size. Between gases, such shifts were within about 5% of those of PySCF with all electrons, though each metal had only two or three gases. No larger cell was tried, and no second code has repeated a film.", "lab_check": "Against hydroxyls' measured O 1s shifts in eight crystalline hydroxides and oxyhydroxides, r²SCAN's were 14% (0.16 eV) off on average, mostly too small, which passes our bar of 25%. LAK's and HSE06's were 12% off. In amorphous InGaZnO₄, ZnGa₂O₄ and ZnAl₂O₄, seven separations of O 1s from a metal's line, less the same in that metal's own oxide, were 92% (0.23 eV) off in r²SCAN, which misses that bar, though the sources themselves scatter by 0.1 to 0.3 eV. The shifts of metal–metal bonds in GaSe and InSe had the right sign and were 33% too small, but are too few for a test. No shift at a vacancy or a hydride was checked.", "series": "XPS shifts: added H atoms in amorphous Ga₂O₃", "cell": {"name": "cell 2, site 154", "atoms_with_no_defect": "Ga72 O108", "side_Å": 12.88, "film's_density_g/cm³": 5.26}, "charge": "−1", "hydrogen_is": "a hydroxyl", "atoms_within_4_Å_of_the_defect_or_described_below,_by_their_numbers_in_this_cell,_xyz_in_Å": "H 180: 0.00 0.00 0.00; O 154: 0.77 0.43 -0.42; O 87: -1.59 -0.70 0.46; Ga 35: 2.03 -0.78 -1.06; O 120: -1.82 1.74 -0.15; Ga 26: -2.24 -0.01 -1.22; Ga 70: 0.56 1.39 -2.28; O 177: -1.00 0.40 -2.54; Ga 61: -2.17 0.90 1.47; O 145: 0.76 -2.58 0.72; Ga 21: -1.10 -2.38 1.21; O 92: -0.90 0.74 2.82; O 86: 1.40 -2.28 -1.89; Ga 16: -0.34 3.34 0.22; O 83: 2.33 0.48 -2.40; O 125: 0.57 3.08 -1.49; O 105: 3.24 -1.31 0.17; Ga 46: -0.07 2.49 2.57; O 90: -1.37 -3.39 -0.37; Ga 55: 0.44 -3.58 -0.92; Ga 58: 2.50 -2.46 1.44; O 94: -2.71 -1.47 -2.39", "about_this_form": ["Its H is bonded as at charge +1, and metals nearby trap the two further electrons. Except in Ga-rich films with no In, such forms nearly always lie over their site's form at +1 in HSE06, even with the Fermi level at the conduction edge.", "The film doesn't go back once this defect is undone, so its changes include a lasting rearrangement."], "atoms": [{"line": "O 1s of atom 154", "is": "a hydroxyl's O", "neighbours_(and_how_many_O_each_metal_has)": "Ga at 1.85 Å (4 O), Ga at 2.10 Å (5 O); H at 0.978 Å", "from_the_defect_Å": 0.98, "in_the_perfect_film": "Ga at 1.85 Å (5 O), Ga at 1.85 Å (5 O), Ga at 1.96 Å (5 O)", "moved_from_there_Å": 2.59, "initial-state_shift_in_r²SCAN_eV": 0.0, "of_which_the_change_from_the_perfect_film_eV": 0.44, "shift_with_the_hole_eV": {"r²SCAN": 0.59, "LAK": 0.68, "HSE06": 0.57}}, {"line": "Ga 2p of atom 46", "is": "a metal with a share of the trapped electrons", "neighbours": "O at 1.88, 1.91 and 1.95 Å; nearest metal Ga at 2.51 Å", "from_the_defect_Å": 3.58, "in_the_perfect_film": "O at 1.85, 1.89, 1.92, 1.92 and 2.02 Å; nearest metal Ga at 2.83 Å", "moved_from_there_Å": 0.86, "s_electrons_gained_in_r²SCAN": 0.17, "initial-state_shift_in_r²SCAN_eV": 0.2, "of_which_the_change_from_the_perfect_film_eV": 0.34, "shift_with_the_hole_eV": {"r²SCAN": -0.2, "LAK": -0.24, "HSE06": -0.22}}, {"line": "Ga 2p of atom 16", "is": "a metal with a share of the trapped electrons", "neighbours": "O at 1.95, 1.97, 1.98 and 2.21 Å; nearest metal Ga at 2.51 Å", "from_the_defect_Å": 3.36, "in_the_perfect_film": "O at 1.85, 1.92, 1.92, 1.93 and 2.15 Å; nearest metal Ga at 2.97 Å", "moved_from_there_Å": 0.21, "s_electrons_gained_in_r²SCAN": 0.09, "initial-state_shift_in_r²SCAN_eV": 0.07, "of_which_the_change_from_the_perfect_film_eV": 0.17, "shift_with_the_hole_eV": {"r²SCAN": -0.36, "LAK": -0.37, "HSE06": -0.39}}], "other_atoms_within_4_Å": {"columns": "the atom (and its neighbours), its distance from the defect in Å, its initial-state shift in r²SCAN, and the change in that from the perfect film, in eV", "rows": ["O 87 (Ga3) 1.80 0.01 0.20", "Ga 35 (4 O) 2.41 -0.17 -0.53", "O 120 (Ga4) 2.52 0.18 0.37", "Ga 26 (5 O) 2.55 0.00 0.17", "Ga 70 (5 O, was 4 O) 2.72 -0.07 -0.28", "O 177 (Ga3) 2.76 -0.38 -0.25", "Ga 61 (5 O) 2.77 0.31 0.48", "O 145 (Ga3) 2.79 -0.39 0.05", "Ga 21 (5 O) 2.89 0.00 0.21", "O 92 (Ga3) 3.06 0.58 0.74", "O 86 (Ga3) 3.28 0.03 -0.35", "O 83 (Ga4) 3.38 0.14 -0.40", "O 125 (Ga3) 3.46 -0.05 -0.27", "O 105 (Ga3) 3.50 0.07 -0.15", "O 90 (Ga3) 3.67 -0.17 0.16", "Ga 55 (5 O) 3.72 -0.23 -0.03", "Ga 58 (5 O, was 4 O) 3.79 -0.19 -0.03", "O 94 (Ga3) 3.90 0.08 0.04"]}, "initial-state_shifts_in_r²SCAN_of_the_cell's_107_O_other_than_a_hydroxyl's": {"mean_change_from_the_perfect_film_of_the_11_within_4_Å_eV": 0.01, "greatest_eV": {"here": 0.85, "at_the_same_sites_in_the_perfect_film": 0.86}, "number_over_+0.8_eV": {"here": 1, "at_the_same_sites_in_the_perfect_film": 2}}, "rough_addition_to_the_shifts_beside_the_defect_if_it_were_alone,_with_no_background_or_free_carriers,_as_a_point_charge_in_the_film's_calculated_static_permittivity_eV": -0.24, "mean_seconds_for_one_hole_on_16_vCPUs,_with_the_last_two_starting_from_r²SCAN's_orbitals": {"the start in PBEsol": 288, "r²SCAN": 356, "LAK": 401, "HSE06": 2585}, "run_times": ["r²SCAN ground state, with core levels and field gradients, in VASP, 2 runs (180 to 181 atoms): 375 to 594 s each on 16 vCPUs (AMD EPYC, Intel Xeon).", "single points with a core hole in r²SCAN, then LAK, then HSE06, in VASP, 3 runs (181 atoms): 3,371 to 3,908 s each on 16 vCPUs (AMD EPYC, Intel Xeon).", "LAK ground state, with core levels and field gradients, in VASP (181 atoms): 620 s on 16 vCPUs (Intel Xeon).", "HSE06 ground state, with core levels and field gradients, in VASP (181 atoms): 2,488 s on 16 vCPUs (AMD EPYC)."]}